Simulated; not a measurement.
{"material": "amorphous Si₃₆Al₃₅Hf₂₉ oxide", "nominal_atomic_percent": {"Al": 12.39, "Hf": 10.27, "O": 64.6, "Si": 12.74}, "how_its_cells_were_made": "The learned potential PET-MAD-S 1.6 cooled 6 melts of about 98 atoms (starting temperature 4200 to 4500 K) at 92 to 98 K/ps, with its pressure corrected to DFT's, to 45% of their starting temperature, and then to 300 K in a few ps. VASP, in r²SCAN+rVV10 without spin, then relaxed each glass's atoms and volume at 0 K. Springs kept the hot anions from pairing. So fast a quench leaves more disorder than a real glass has, and the composition may really crystallise or unmix.", "cell": "Number 5 of 6. One cell's values scatter about the glass's.", "atoms_in_the_cell": {"Al": 12, "Hf": 10, "O": 62, "Si": 12}, "structure": {"method": "A learned potential's quench, last relaxed in r²SCAN+rVV10 by our DFT code.", "cubic_cell_side_angstrom": 10.693, "positions_angstrom": {"Al": [[6.78, 2.98, 2.09], [1.18, 1.53, 0.82], [8.69, 0.63, 0.24], [5.41, 3.55, 4.75], [10.62, 1.84, 4.32], [0.07, 9.9, 3.08], [8.98, 8.64, 1.05], [4.66, 10.66, 9.48], [1.56, 7.87, 4.7], [10.11, 3.47, 1.44], [9.12, 1.65, 6.58], [3.58, 3.5, 2.19]], "Hf": [[8.67, 4.22, 8.65], [9.47, 6.25, 6.09], [5.44, 5.08, 10.06], [8.39, 5.73, 0.89], [6.85, 7.84, 3.64], [6.98, 7.07, 7.51], [1.54, 10.58, 6.16], [1.66, 7.78, 1.17], [0.79, 5.24, 3.45], [10.22, 8.33, 9.04]], "O": [[7.97, 5.24, 7.07], [7.0, 8.97, 8.13], [10.27, 5.33, 1.87], [3.27, 9.91, 8.84], [1.18, 9.01, 10.28], [6.59, 4.59, 1.06], [5.54, 0.42, 7.83], [4.52, 4.61, 8.37], [6.99, 4.24, 4.5], [2.92, 1.83, 1.97], [8.03, 0.33, 6.73], [0.56, 9.33, 4.67], [10.05, 1.66, 0.86], [3.64, 10.26, 3.47], [3.41, 8.56, 1.15], [1.67, 0.91, 10.0], [9.62, 0.48, 3.53], [8.2, 10.24, 1.63], [1.18, 3.35, 0.71], [8.46, 3.65, 2.48], [7.12, 1.53, 3.17], [7.49, 9.64, 4.0], [10.52, 5.04, 7.5], [4.83, 6.87, 10.44], [3.68, 4.13, 0.48], [5.41, 2.1, 5.71], [8.27, 7.3, 2.21], [9.2, 7.68, 7.5], [5.92, 8.02, 1.86], [1.76, 7.18, 3.11], [7.48, 0.71, 9.34], [7.33, 1.96, 0.65], [2.81, 8.85, 5.51], [5.14, 10.16, 5.58], [9.35, 7.27, 10.56], [1.79, 4.44, 9.13], [9.19, 2.51, 8.03], [9.29, 4.2, 10.58], [1.33, 0.04, 2.07], [0.96, 7.0, 8.68], [5.14, 3.25, 2.95], [7.27, 5.96, 9.46], [1.84, 5.98, 0.53], [0.18, 3.11, 3.15], [2.52, 4.45, 3.14], [5.45, 9.51, 10.47], [6.79, 3.37, 9.18], [4.44, 4.67, 5.61], [4.94, 7.93, 4.26], [1.68, 1.11, 4.3], [9.02, 2.57, 5.03], [5.11, 6.75, 7.12], [3.18, 0.86, 6.61], [0.03, 1.19, 6.04], [5.0, 1.57, 10.09], [0.62, 6.53, 5.24], [2.54, 5.73, 7.0], [9.3, 9.78, 10.24], [9.53, 5.01, 4.46], [10.51, 8.65, 1.95], [0.79, 9.94, 7.98], [7.66, 7.17, 5.45]], "Si": [[4.16, 5.4, 7.0], [7.13, 10.53, 7.93], [1.78, 10.17, 9.32], [8.47, 3.83, 4.14], [4.78, 0.83, 6.37], [4.93, 8.25, 0.63], [6.53, 1.98, 9.93], [1.3, 5.57, 8.05], [4.18, 9.25, 4.67], [7.98, 0.21, 3.14], [2.55, 0.64, 3.01], [2.12, 4.49, 10.69]]}}, "density": {"method": "The volume that VASP's r²SCAN+rVV10 gave after the learned potential's quench.", "known_error": "It was 4% from the measured density (root mean square) in 45 oxide glasses and dense films.", "g_per_cm3": 4.67}, "thermal_conductivity": {"method": "Calculated by the harmonic theory of Allen and Feldman, in r²SCAN+rVV10 without spin, by our plane-wave PAW DFT code. That relaxed the cell's atoms again at its volume, to 0.003 eV/Å, and found its force constants by perturbation theory, at 500 eV and Γ. They were interpolated to 4×4×4 wavevectors, with the long-ranged forces of the Born charges. A mode's diffusivity sums its couplings to the others by the heat flux, and we gave that sum's delta function a Gaussian's standard deviation of 1.4 meV, which is four spacings of the lower half of the modes. The modes have Bose–Einstein statistics, and the structure is frozen at every temperature. Anharmonicity, the long free paths of sound waves, any electrons' heat and a film's interfaces are left out.", "known_error": "It usually reads low, and it failed its check on films. For about 55 bulk oxide glasses at room temperature, it gave a median 0.8 of the measured value, and 0.65 to 1.1 for eight in ten. About a quarter of those were measured as diffusivities, which we multiplied by our own heat capacities. For 19 oxide and nitride films the median was 0.8 too, but that range was 0.5 to 1.6, and it predicted the changes between one laboratory's films no better than assuming none. In–Zn and In–Ga–Zn oxides read 0.45 to 0.75, and no oxide of Hf or Zr could be checked. Other temperatures are nearly unchecked, and the cold values can be much lower still, as Si₃N₄'s was at 100 K.", "at_300_k_w_per_m_k": 0.754, "along_x_y_and_z_at_300_k_w_per_m_k": [0.789, 0.693, 0.78], "by_temperature_w_per_m_k": {"100 K": 0.341, "150 K": 0.493, "200 K": 0.607, "250 K": 0.691, "300 K": 0.754, "400 K": 0.837, "500 K": 0.886, "600 K": 0.918}}, "dielectric_response": {"method": "Perturbation theory in r²SCAN+rVV10 by our DFT code, on a shifted 2×2×2 mesh, with the ions' part from the harmonic modes at Γ. One soft mode can dominate that part in a cell.", "known_error": "These weren't themselves checked against measurements. In 356 oxide cells both constants were a median 2% above those of a method in VASP, whose static constant erred by about 25% against measured oxides. That one was 1.6 to 1.8 times too high for five of nine films with much La or Zr, and only 0.4 to 0.6 of the four highest measured constants, those of Nb₂O₅, SrTa₂O₆, LaLuO₃ and a bismuth borate.", "electronic_dielectric_constant": 2.95, "static_dielectric_constant": 8.84, "mean_born_charges_e": {"Al": 2.87, "Hf": 4.54, "O": -1.94, "Si": 3.36}}, "run_times": ["r²SCAN+rVV10 relaxation, perturbation theory with a field and Allen–Feldman sums in our DFT code (96 atoms): 376 s on 16 vCPUs (AMD EPYC)."]}